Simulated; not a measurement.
{"property": "hyperfine couplings of a paramagnetic defect, as ESR and ENDOR would see them", "host": "monoclinic HfO₂", "formula": "HfO2", "defect": "La on a site of Hf next to Lu on a site of Hf", "symbol": "La_Hf–Lu_Hf", "charge": -1, "spin_S": "1/2", "method": "Every coupling is calculated by DFT, and not measured, in the plane-wave PAW program VASP 6.6.1 (a patched build), with the tensors as in Szász, Hornos, Marsman and Gali (Phys. Rev. B 88, 075202). Each is under its method's name: the screened hybrid HSE06; DD-PBE0, an unscreened hybrid with a share of 1/ε∞ = 0.22 of exact exchange (with ε∞ from r²SCAN in our DFT code); the meta-GGA r²SCAN; or the GGA PBEsol. With less exact exchange a trapped carrier tends to spread further. The cell has 144 sites, on r²SCAN's lattice from our DFT code, with the Γ point alone, a cutoff of 400 eV and the PAW files Hf_sv, La_GW, Lu and O. The starting structure and the spin came from an earlier search over sites, shapes and spins, in r²SCAN and HSE06 in our DFT code. HSE06 relaxed it at that spin, aiming at forces under 0.05 eV/Å. Each method was then made self-consistent at that one structure and spin, from HSE06's orbitals. The contact term includes VASP's perturbative term for the core's polarisation at O, which VASP finds with a GGA's potential in every method. It leaves out the frozen core's polarisation at Hf, La and Lu. No quadrupole coupling is given for La, Lu and Hf, as the field gradient there depends too much on the PAW file or on spin–orbit coupling. The calculation is scalar-relativistic, with no spin–orbit coupling, and so has no g shift and no orbital term. It has no vibrations either. Nuclear spins, moments and abundances are from EasySpin's table, after Stone (IAEA INDC(NDS)-0658 and 0650).", "lab_check": "For nuclei other than transition-metal guests' own, the method passed its check against 73 measured couplings of 45 centres: HSE06's median error in a coupling's size was 7%, with 65 within 30%. DD-PBE0's was 7%, r²SCAN's 10% and PBEsol's 19%. HSE06's median error in 16 measured quadrupole couplings' sizes was 8%, and 58 of 71 centres had the point group of their source's model. Signs weren't checked, and many of the measured values were read from abstracts or from others' tables. Another 8 measured centres have no finished calculation.", "known_error": "In tests in HSE06 on a few centres, the largest coupling of the atom with the most spin changed by up to 7% in a cell twice as large (5 centres, in SiC, AlN, Si₃N₄ and HfO₂), by up to 3% with a higher cutoff and finer grids (9 centres), and by under 1% when relaxed further (10). In the first two of those tests, weaker couplings changed by up to 11% and 6%. All of those were at the Γ point. For five more centres in smaller cells of InGaZnO₄, In₂O₃ and ZnO, three of them at a mean-value point, the higher cutoff and finer grids changed none by over 4%. In narrower gaps the spin reaches further, and the errors are larger: for Se⁺ in Si, in PBEsol, 512 sites on a mesh changed the nearest Si's coupling by about 20%, and a weaker one by over a factor of two. Each PAW file was tested on a few small radicals or free ions, against all-electron X2C in PySCF in the same functional, with the coupling's operator by our own code. Each isotope below has VASP's error in a for the worst test with s-like spin, and for the worst with pure p or d spin, whose a comes from polarisation alone, where there was such a test. Those errors are percentages of the all-electron HSE06 value, and a positive one lies on the side away from zero. With p or d spin, much of r²SCAN's and PBEsol's difference from HSE06 in a is this error in the core's treatment, so b and the atoms' spins compare the functionals more fairly. The field gradients weren't tested in that way. Quadrupole couplings of B, Zn, Ga, Ge and In may be somewhat off. Searching 61 defects again, with three times the random moves, found a lower state at 7 of their 183 stable charges (4%).", "definitions": "Couplings are for H = S·A·I, with the state's whole spin S, and include the sign of the isotope's magnetic moment. The isotropic part a is the contact term. The axial part b is half of the dipolar principal value of largest size, so an axial tensor has a + 2b along its axis and a − b across it. At g = 2, 28.0 MHz splits a line by 1 mT. Vzz is the electric field gradient's principal value of largest size, and η is |Vxx − Vyy|/|Vzz|. In the methods other than HSE06, b and Vzz are from the principal values whose axes lie nearest to HSE06's. An atom's spin is the net spin, in electrons, of all the space that is nearer to it than to any other atom, so a vacancy's is shared among its neighbours. The parts by angular momentum are those within its PAW sphere, which misses much of a diffuse orbital and can take in some of a neighbour's. Places are in Å from the defect's middle. They and the axes are in the Cartesian frame of the primitive cell below. A small v is a vacancy.", "notes": ["In the search this charge was never the lowest, at any Fermi level in the gap, so it would be seen only out of equilibrium, as after light or irradiation."], "structure_in_HSE06": {"in_words": "One La lies on a 7-fold site of Hf, with 7 O at 2.24 to 2.45 Å. One Lu lies on a 7-fold site of Hf, with 7 O at 2.13 to 2.47 Å. Those two atoms are 3.89 Å apart.", "atoms_as_element_x_y_z_spin": ["La -1.41 1.32 0.23 0.03", "Lu 1.41 -1.32 -0.23 -0.01", "O -0.52 -2.19 -0.43 0.00", "O 0.69 0.49 0.66 0.53", "O 2.08 -2.70 1.33 0.00", "O 2.54 -2.80 -1.41 0.00", "O 0.52 -0.44 -2.09 0.00", "O -0.33 3.14 -0.47 0.00", "O 3.00 -0.01 -1.21 0.00", "O -2.34 -0.18 -1.28 0.00", "O -0.74 2.09 2.38 0.01", "O -2.73 -0.25 1.53 0.00", "O -3.16 2.60 1.34 0.01", "O -2.71 2.53 -1.45 0.01", "O 2.54 -0.04 1.56 0.39"]}, "spin_on_all_atoms_by_element": {"HSE06": {"Hf": -0.02, "La": 0.03, "Lu": -0.01, "O": 0.99}, "DD-PBE0": {"Hf": -0.01, "La": 0.03, "Lu": 0.0, "O": 0.99}, "r²SCAN": {"Hf": -0.01, "La": 0.03, "Lu": 0.0, "O": 0.98}, "PBEsol": {"Hf": -0.01, "La": 0.04, "Lu": 0.01, "O": 0.96}}, "isotopes": {"¹³⁹La": {"I": "7/2", "γ/2π_MHz/T": 6.061, "Q_barn": 0.2, "natural_abundance_percent": 99.91, "tests_on_radicals": {"with pure d spin": "none", "with s-like spin": {"all_electron_a_in_HSE06_MHz": 2920, "VASP's_error_percent": {"HSE06": -8, "r²SCAN": -11, "PBEsol": -17}}, "VASP's_error_in_b_in_HSE06_percent": -2}}, "¹⁷⁵Lu": {"I": "7/2", "γ/2π_MHz/T": 4.862, "Q_barn": 3.49, "natural_abundance_percent": 97.41, "tests_on_radicals": {"with pure d spin": "none", "with s-like spin": {"all_electron_a_in_HSE06_MHz": 5765, "VASP's_error_percent": {"HSE06": 9, "r²SCAN": 11, "PBEsol": 10}}, "VASP's_error_in_b_in_HSE06_percent": 13}}, "¹⁷O": {"I": "5/2", "γ/2π_MHz/T": -5.774, "Q_barn": -0.0256, "natural_abundance_percent": 0.038, "tests_on_radicals": {"with s-like spin": {"all_electron_a_in_HSE06_MHz": -275, "VASP's_error_percent": {"HSE06": 3, "r²SCAN": 15, "PBEsol": 6}}, "with pure p spin": {"all_electron_a_in_HSE06_MHz": -58.8, "VASP's_error_percent": {"HSE06": 5, "r²SCAN": 69, "PBEsol": 19}}, "VASP's_error_in_b_in_HSE06_percent": 2}}, "¹⁷⁷Hf": {"I": "7/2", "γ/2π_MHz/T": 1.728, "Q_barn": 3.37, "natural_abundance_percent": 18.6, "tests_on_radicals": {"with pure d spin": "none", "with s-like spin": {"all_electron_a_in_HSE06_MHz": 511, "VASP's_error_percent": {"HSE06": 10, "r²SCAN": 10, "PBEsol": 12}}, "VASP's_error_in_b_in_HSE06_percent": -7}}}, "about_the_shells": "No symmetry was imposed on the runs. The approximate point group has those of the crystal's operations that keep the nearby atoms within 0.07 Å (0.2 Å in a flexible network, if its bonds match), and the main spins and their couplings within 15%, in HSE06 or on a mesh if one was run. Spins and tensors are averaged over it, since the supercell and its k-point often have less symmetry than the defect. Where they split like nuclei by more than that, the group found is too low. A shell is the nuclei of one element that lie about as far from the defect's middle and whose principal values match within about 5% of the largest, by symmetry or by chance. Its values are their mean, and its place, neighbours and axis are those of one of them. Only the defect's own atoms, those with the most spin and the most strongly coupled are given, and none that lies nearly as close to the defect's image in the next cell. The values are for one frozen structure, whose spin can be gathered on fewer atoms than ESR finds. A real centre that hops or tunnels between like distortions shows their average, and one on another of the host's sites may differ.", "approximate_point_group": "C1", "shells": [{"nucleus": "¹³⁹La", "count": 1, "role": "the defect's own", "place_Å": "-1.41 1.32 0.23", "from_the_nearest_atom_with_the_most_spin_Å": 2.3, "neighbours": "7 O at 2.24 to 2.45 Å", "spin_on_each_atom": {"HSE06": 0.032, "DD-PBE0": 0.033, "r²SCAN": 0.034, "PBEsol": 0.036}, "spin_in_its_sphere_in_HSE06": {"s": 0.004, "p": 0.02, "d": 0.006, "f": 0.004}, "isotropic_a_MHz": {"HSE06": 173, "DD-PBE0": 170, "r²SCAN": 187, "PBEsol": 129}, "axial_b_MHz": {"HSE06": 51.9, "DD-PBE0": 52.2, "r²SCAN": 55.3, "PBEsol": 58.1}, "principal_values_in_HSE06_MHz": [276, 121, 120], "axis_of_b_in_HSE06": "0.91 -0.36 0.19"}, {"nucleus": "¹⁷⁵Lu", "count": 1, "role": "the defect's own", "place_Å": "1.41 -1.32 -0.23", "from_the_nearest_atom_with_the_most_spin_Å": 2.14, "neighbours": "7 O at 2.13 to 2.47 Å", "spin_on_each_atom": {"HSE06": -0.005, "DD-PBE0": -0.004, "r²SCAN": 0.004, "PBEsol": 0.009}, "spin_in_its_sphere_in_HSE06": {"s": -0.002, "p": -0.001, "d": -0.009, "f": 0.005}, "isotropic_a_MHz": {"HSE06": -56.6, "DD-PBE0": -54.5, "r²SCAN": -39.9, "PBEsol": -31.0}, "axial_b_MHz": {"HSE06": 3.31, "DD-PBE0": 3.4, "r²SCAN": 4.68, "PBEsol": 5.39}, "principal_values_in_HSE06_MHz": [-61.2, -58.7, -50.0], "axis_of_b_in_HSE06": "-0.69 0.72 -0.08"}, {"nucleus": "¹⁷O", "count": 1, "role": "the one with the most spin in HSE06", "place_Å": "0.69 0.49 0.66", "neighbours": "1 Hf at 2.07 Å, 1 O at 2.13 Å, 1 Lu at 2.14 Å and 1 La at 2.30 Å", "spin_on_each_atom": {"HSE06": 0.535, "DD-PBE0": 0.528, "r²SCAN": 0.496, "PBEsol": 0.443}, "spin_in_its_sphere_in_HSE06": {"s": 0.01, "p": 0.466}, "isotropic_a_MHz": {"HSE06": -55.0, "DD-PBE0": -51.6, "r²SCAN": -79.5, "PBEsol": -35.8}, "core's_part_of_a_in_HSE06_MHz": 75.6, "axial_b_MHz": {"HSE06": -88.0, "DD-PBE0": -87.0, "r²SCAN": -82.2, "PBEsol": -71.0}, "principal_values_in_HSE06_MHz": [-231, 33.7, 32.4], "axis_of_b_in_HSE06": "0.91 -0.26 0.33", "quadrupole_coupling_eQVzz/h_MHz": {"HSE06": -9.46, "DD-PBE0": -9.3, "r²SCAN": -8.4, "PBEsol": -7.09}, "η_in_HSE06": 0.23}, {"nucleus": "¹⁷O", "count": 1, "place_Å": "2.54 -0.04 1.56", "from_the_nearest_atom_with_the_most_spin_Å": 2.13, "neighbours": "1 O at 2.13 Å, 3 Hf at 2.19 to 2.21 Å and 1 Lu at 2.47 Å", "spin_on_each_atom": {"HSE06": 0.394, "DD-PBE0": 0.393, "r²SCAN": 0.377, "PBEsol": 0.357}, "spin_in_its_sphere_in_HSE06": {"s": 0.011, "p": 0.34}, "isotropic_a_MHz": {"HSE06": -71.8, "DD-PBE0": -68.7, "r²SCAN": -86.7, "PBEsol": -50.7}, "core's_part_of_a_in_HSE06_MHz": 55.4, "axial_b_MHz": {"HSE06": -64.8, "DD-PBE0": -64.5, "r²SCAN": -61.7, "PBEsol": -56.3}, "principal_values_in_HSE06_MHz": [-201, -7.2, -6.81], "axis_of_b_in_HSE06": "0.88 -0.09 0.47", "quadrupole_coupling_eQVzz/h_MHz": {"HSE06": -6.04, "DD-PBE0": -6.02, "r²SCAN": -5.55, "PBEsol": -5.01}, "η_in_HSE06": 0.19}, {"nucleus": "¹⁷⁷Hf", "count": 1, "place_Å": "0.97 1.06 2.62", "from_the_nearest_atom_with_the_most_spin_Å": 2.07, "neighbours": "7 O at 2.01 to 2.32 Å", "spin_on_each_atom": {"HSE06": -0.015, "DD-PBE0": -0.014, "r²SCAN": -0.013, "PBEsol": -0.01}, "spin_in_its_sphere_in_HSE06": {"s": -0.001, "p": -0.001, "d": -0.015}, "isotropic_a_MHz": {"HSE06": -25.0, "DD-PBE0": -23.9, "r²SCAN": -21.0, "PBEsol": -16.2}, "axial_b_MHz": {"HSE06": -1.02, "DD-PBE0": -1.0, "r²SCAN": -0.95, "PBEsol": -0.9}, "principal_values_in_HSE06_MHz": [-27.0, -24.7, -23.2], "axis_of_b_in_HSE06": "-0.22 0.73 0.65"}, {"nucleus": "¹⁷⁷Hf", "count": 1, "place_Å": "3.16 -1.64 2.92", "from_the_nearest_atom_with_the_most_spin_Å": 3.97, "neighbours": "7 O at 2.03 to 2.30 Å", "spin_on_each_atom": {"HSE06": 0.005, "DD-PBE0": 0.006, "r²SCAN": 0.005, "PBEsol": 0.007}, "spin_in_its_sphere_in_HSE06": {"p": 0.001, "d": 0.003}, "isotropic_a_MHz": {"HSE06": 6.62, "DD-PBE0": 6.6, "r²SCAN": 4.24, "PBEsol": 3.27}, "axial_b_MHz": {"HSE06": 3.13, "DD-PBE0": 3.18, "r²SCAN": 3.12, "PBEsol": 3.37}, "principal_values_in_HSE06_MHz": [12.9, 3.53, 3.45], "axis_of_b_in_HSE06": "0.08 -0.67 0.73"}, {"nucleus": "¹⁷⁷Hf", "count": 1, "place_Å": "3.54 1.45 0.27", "from_the_nearest_atom_with_the_most_spin_Å": 3.03, "neighbours": "7 O at 2.04 to 2.22 Å", "spin_on_each_atom": {"HSE06": -0.005, "DD-PBE0": -0.005, "r²SCAN": -0.005, "PBEsol": -0.004}, "spin_in_its_sphere_in_HSE06": {"d": -0.004}, "isotropic_a_MHz": {"HSE06": -6.75, "DD-PBE0": -6.6, "r²SCAN": -6.9, "PBEsol": -6.21}, "axial_b_MHz": {"HSE06": -0.34, "DD-PBE0": -0.33, "r²SCAN": -0.37, "PBEsol": -0.28}, "principal_values_in_HSE06_MHz": [-7.44, -6.55, -6.27], "axis_of_b_in_HSE06": "0.53 0.70 -0.47"}, {"nucleus": "¹⁷O", "count": 1, "place_Å": "-3.16 2.60 1.34", "from_the_nearest_atom_with_the_most_spin_Å": 4.45, "neighbours": "3 Hf at 2.13 to 2.21 Å and 1 La at 2.43 Å", "spin_on_each_atom": {"HSE06": 0.011, "DD-PBE0": 0.011, "r²SCAN": 0.017, "PBEsol": 0.023}, "spin_in_its_sphere_in_HSE06": {"p": 0.01}, "isotropic_a_MHz": {"HSE06": -3.24, "DD-PBE0": -3.19, "r²SCAN": -4.25, "PBEsol": -2.82}, "core's_part_of_a_in_HSE06_MHz": 1.64, "axial_b_MHz": {"HSE06": -2.04, "DD-PBE0": -2.11, "r²SCAN": -3.0, "PBEsol": -3.68}, "principal_values_in_HSE06_MHz": [-7.32, -1.22, -1.18], "axis_of_b_in_HSE06": "0.68 -0.57 -0.47", "quadrupole_coupling_eQVzz/h_MHz": {"HSE06": 0.97, "DD-PBE0": 0.95, "r²SCAN": 0.86, "PBEsol": 0.77}, "η_in_HSE06": 0.42}], "agreement_between_methods": {"about": "Each is against HSE06. The overlap is 1 − Σ|s − s′|/Σ(|s| + |s′|) over all atoms, and is 1 where their spins are the same. The counts and the mean are over the shells above that have a principal value of 5 MHz or more in HSE06, and the mean is of the changes' sizes, in the principal value whose axis lies nearest to that of HSE06's largest. DD-PBE0 has nearly HSE06's share of exact exchange in this host, so their agreement is little test.", "DD-PBE0": {"overlap_of_the_atoms'_spins": 0.99, "shells_with_the_same_sign_of_a": "8 of 8", "same_strongest_shell": true, "mean_change_in_the_largest_principal_value_percent": 2}, "r²SCAN": {"overlap_of_the_atoms'_spins": 0.95, "shells_with_the_same_sign_of_a": "8 of 8", "same_strongest_shell": true, "mean_change_in_the_largest_principal_value_percent": 16}, "PBEsol": {"overlap_of_the_atoms'_spins": 0.88, "shells_with_the_same_sign_of_a": "8 of 8", "same_strongest_shell": true, "mean_change_in_the_largest_principal_value_percent": 26}}, "host_crystal": {"space_group": "P2_1/c", "primitive_cell_Å": ["5.1136 0.0000 -0.0068", "0.0000 5.1816 0.0000", "-0.8647 0.0000 5.2237"], "supercell_matrix": [[-1, 2, -1], [1, 2, 1], [2, -1, -1]], "nearest_image_Å": 12.4}, "run_times": ["a rough start in PBEsol or PBEsol+U, an HSE06 relaxation, and the couplings in HSE06 and then in the three other methods, in VASP (144 atoms): 16,203 s on 16 vCPUs (AMD EPYC)."]}